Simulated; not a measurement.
{"formula": "CaYIrPd", "space_group": "F-43m", "property": "relaxed structure and formation energy", "method": {"name": "r²SCAN", "program": "our DFT code", "known_error": "On alloys and other crystals with few anions or none in our tests, it missed measured formation enthalpies by 0.05 eV per atom and volumes by 1.5% on average. Its competing phases and elements may have used any of our builds. Put on one zero, their energies agreed within 0.13 meV per atom in nine of ten, but about one magnetic run in fifty ended in another state."}, "notes": ["A learned potential took the relaxation's first steps, and DFT finished it. No distortion of lower symmetry was looked for, except any that an order of spins or orbitals brings, so the crystal may be unstable against one.", "The values with spin–orbit coupling rest on a further run, with no atom moved. All the others leave it out. In our tests on six compounds, our DFT code and VASP differed by 0.01 eV per atom on average in the coupling's effect on the formation energy.", "The hull is built from a list of measured and predicted phases of these elements, in the same method. Most of those were relaxed by a learned potential and then loosely by DFT, which in a few left the potential's cell as it was.", "In our tests the cohesive energies of 22 transition metals missed by 0.4 eV per atom on average, and a compound carries its elements' errors in proportion.", "The states at the Fermi level are averaged over about 0.1 eV.", "Our list of phases has no other structure of this formula, so none was compared."], "values": {"formation_energy_eV_per_atom": -0.708, "energy_above_hull_meV_per_atom": 77, "cohesive_energy_eV_per_atom": 5.07, "band_gap_eV": 0.0, "states_at_fermi_level_per_eV_per_atom": 0.15, "unenhanced_sommerfeld_coefficient_mJ_per_K2_per_mol_of_atoms": 0.36, "density_g_per_cm3": 8.75, "volume_Å3_per_atom": 20.29, "magnetic_order": "none", "formation_energy_with_spin_orbit_eV_per_atom": -0.687, "band_gap_with_spin_orbit_eV": 0.0, "states_at_fermi_level_with_spin_orbit_per_eV_per_atom": 0.13, "dimensions_of_bonding": 3, "is_polar": false, "nearest_neighbours_Å": {"Ca–Ir": 2.98, "Ca–Pd": 2.98, "Y–Ir": 2.98}, "neighbours": {"Ca": "4 Ir at 2.98 Å, 4 Pd at 2.98 Å and 6 Y at 3.44 Å", "Y": "4 Ir at 2.98 Å, 4 Pd at 2.98 Å and 6 Ca at 3.44 Å", "Ir": "4 Ca at 2.98 Å, 4 Y at 2.98 Å and 6 Pd at 3.44 Å", "Pd": "4 Ca at 2.98 Å, 4 Y at 2.98 Å and 6 Ir at 3.44 Å"}, "lowest_mixture_of_other_formulas": [{"formula": "Ca3Pd2", "space_group": "R-3", "share_of_atoms": 0.417, "formation_energy_eV_per_atom": -0.621, "structure_is_from": "the Materials Project"}, {"formula": "Y2IrPd", "space_group": "Fm-3m", "share_of_atoms": 0.333, "formation_energy_eV_per_atom": -0.924, "structure_is_from": "the Materials Project"}, {"formula": "YIr2", "space_group": "Fd-3m", "share_of_atoms": 0.25, "formation_energy_eV_per_atom": -0.872, "structure_is_from": "the Materials Project"}], "energy_above_that_mixture_meV_per_atom": 77}, "structure": {"cell": {"a": 6.873}, "sites": [["Ca", "4a", 0, 0, 0], ["Y", "4b", 0.5, 0.5, 0.5], ["Ir", "4c", 0.25, 0.25, 0.25], ["Pd", "4d", 0.75, 0.75, 0.75]], "relaxed_in": "r²SCAN", "before_relaxation": {"source": "a calculated one from the Alexandria database", "space_group": "F-43m", "cell": {"a": 6.927}, "sites": [["Ca", "4a", 0, 0, 0], ["Y", "4b", 0.5, 0.5, 0.5], ["Ir", "4c", 0.25, 0.25, 0.25], ["Pd", "4d", 0.75, 0.75, 0.75]]}}, "notes_on_the_results": {"notes": ["The formation energy is relative to fcc Ca, hcp Y (ferromagnetic in r²SCAN, unlike the real metal; the moments lower that metal by about 40 meV per Y atom), fcc Ir and fcc Pd (ferromagnetic in r²SCAN, unlike the real metal; the moments lower that metal by about 10 meV per Pd atom).", "No lower state came from starting with parallel spins.", "It has no gap, as the valence and conduction bands overlap, by at least 0.41 eV.", "With spin–orbit coupling it has no gap, as the valence and conduction bands overlap by at least 0.16 eV. Without it there is none, as they overlap by at least 0.41 eV. The two overlaps come from different k-points, so a change in them needn't all be the coupling's."]}, "run_times": {"relaxation_and_ground_state": ["The learned potential PET-MAD, first guess at the structure, which DFT may not use (4 atoms): 12 s on 4 vCPUs (AMD EPYC).", "Our DFT code, r²SCAN single point, 4 runs (4 atoms): from 7 s (7×7×7 k-mesh, light settings) to 12 s (7×7×7 k-mesh, spin-polarised, light settings) on 4 vCPUs (AMD EPYC), summing to 40 s.", "Our DFT code, r²SCAN relaxation, 2 runs (4 atoms): 8 s (8×8×8 k-mesh, 2 steps) and 27 s (14×14×14 k-mesh, 4 steps) on 4 vCPUs (AMD EPYC).", "Our DFT code, r²SCAN single point with band energies, 4 runs (4 atoms, 8×8×8 k-mesh): from 10 s (bands at 6 k-points) to 21 s (bands at 299 k-points) on 4 vCPUs, summing to 62 s.", "Our DFT code, r²SCAN single point with density of states (4 atoms, 12×12×12 k-mesh): 15 s on 4 vCPUs (AMD EPYC).", "Our DFT code, r²SCAN+SOC single point with density of states (4 atoms, 12×12×12 k-mesh): 13 s on 16 vCPUs (AMD EPYC).", "Our DFT code, r²SCAN+SOC single point with band energies (4 atoms, 12×12×12 k-mesh, bands at 10 k-points): 44 s on 4 vCPUs (Intel Xeon).", "Together these used 17 vCPU-minutes."]}}